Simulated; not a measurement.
{"formula": "KBr", "space_group": "Fm-3m", "property": "the elastic constants, and the bulk, shear and Young's moduli", "method": {"name": "small strains, starting from the crystal as relaxed in vdW-DF-cx", "program": "VASP 6.6.1", "run_in": "vdW-DF-cx", "as_run": ["VASP strained the relaxed crystal, in vdW-DF-cx."], "in_general": "The cell is strained slightly along each independent direction, its atoms are relaxed, and the elastic constants are read from the stresses, in the ground state's own method and magnetic order. The moduli are Hill's means for a dense polycrystal at 0 K. They say how a perfect crystal gives at first, and nothing of when it yields or breaks. Our DFT code, VASP or ABINIT gives the forces and stresses, and our own scripts fit the constants to them. Outside our DFT code they also relax the atoms, and they correct VASP's stress for its cutoff."}, "notes": ["VASP strained the relaxed crystal, in vdW-DF-cx."], "caution": "Some of these results are doubtful; see the notes after them.", "values": {"bulk_modulus_in_GPa": 14, "shear_modulus_in_GPa": 8, "Young's_modulus_in_GPa": 20}, "structure": {"cell": {"a": 6.601}, "sites": [["K", "4a", 0, 0, 0], ["Br", "4b", 0.5, 0.5, 0.5]], "relaxed_in": "vdW-DF-cx", "starting_structure": "a measured one from the Crystallography Open Database"}, "notes_on_the_results": {"notes": ["Elastic constants in GPa (atoms relaxed under strains of about 1%): C₁₁ = 36.5, C₁₂ = 3.4, C₄₄ = 4.7.", "A polycrystal, by Hill's mean: bulk modulus 14.5 GPa, shear modulus 8.0 GPa, Young's modulus 20.4 GPa, Poisson's ratio 0.27. The crystal is so anisotropic that the mean is only a rough guide, since Reuss's and Voigt's bounds put the shear modulus between 6.6 and 9.5 GPa."]}, "run_times": {"this_calculation": ["The learned potential PET-OMat, finite-difference Hessian to precondition DFT's relaxation, 2 runs (2 atoms): 1 s each on 4 vCPUs (AMD EPYC).", "VASP, vdW-DF-cx relaxation in a fixed cell for the elastic constants, 2 runs (2 atoms, 6×6×6 k-mesh, 1 step): 26 to 28 s each on 16 vCPUs (AMD EPYC).", "Together these used 15 vCPU-minutes."]}}